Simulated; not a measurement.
{"formula": "La2MnAl3", "space_group": "R-3m", "property": "magnetic moments under pressure", "method": {"name": "r²SCAN, from cells of slightly less and more volume with the shape and atoms relaxed, at 0 K", "program": "dft", "known_error": "In our tests of r²SCAN on three strongly magnetic metals, the net moment's fall with pressure was within 12% of the measured one in two of them, but three times too small in YFe₂, and in 29 crystals whose d ln m/d ln V was 1 or more, another meta-GGA found no magnetic order in half, and typically differed by a factor of two in the rest."}, "notes": ["The remaining notes are on the crystal's structure and ground state.", "r²SCAN can give a metal moments that are too large, or that the real one lacks, and can choose the wrong order."], "structure": {"cell": {"a": 5.817, "c": 13.727}, "sites": [["La", "6c", 0, 0, 0.3782], ["Mn", "3a", 0, 0, 0], ["Al", "9d", 0.5, 0, 0.5]], "relaxed_in": "r²SCAN", "starting_structure": "a calculated one from the Alexandria database"}, "values": {"log_moment_slope_with_log_volume": 0.48, "hydrostatic_bulk_modulus_GPa": 64.7}, "ground_state": {"method": "r²SCAN", "program": "dft", "energy_above_hull_meV_per_atom": 0, "magnetic_order": "ferromagnetic"}, "notes_on_the_results": {"notes": ["With 2% less and more volume (steps of 0.02 in ln V), and the shape and atoms relaxed, in the same magnetic order, the pressure changes by +1.34 and −1.25 GPa, which is a bulk modulus of 64.7 GPa. Each 1% of volume changes a by 0.34% and c by 0.32%.", "The integral of the spin density's size, which is 0.82 μB per atom, changes by −0.97% when squeezed and by +0.94% when stretched, so d ln m/d ln V is 0.48. The net moment changes by −0.040 and +0.037 μB per formula unit."]}, "run_times": {"this_property": ["r²SCAN relaxation in a fixed cell, 5 runs (6 atoms, 9×9×9 k-mesh, spin-polarised): from 10 s to 25 s (both of those: 3 steps) on 16 vCPUs, summing to 78 s."]}}